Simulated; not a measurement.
{"formula": "Zr2CrFe3", "space_group": "P6_3/mmc", "property": "electric field gradients and quadrupole couplings", "method": {"name": "r²SCAN", "program": "dft", "known_error": "In our tests on 74 crystals, none a known magnet or with a U, 83 quadrupole couplings lay typically 10% from the measured ones, but small ones can be far off, and in four salts with nearly degenerate d orbitals Fe's Mössbauer splittings were mostly 1.6 to 3 times too large."}, "notes": ["The gradients are for atoms at rest. Vzz is the tensor's principal value of largest size. A coupling is the size of eQVzz/h, for the isotope's tabulated quadrupole moment Q (Stone, IAEA, INDC(NDS)-0833, 2021).", "The remaining notes are on the crystal's structure and ground state.", "r²SCAN puts the magnetic metals Cr, Fe and Co too low in energy beside many of their compounds, so one that has been made can seem unstable, most of all where that element is among its competing phases.", "r²SCAN can give a metal moments that are too large, or that the real one lacks, and can choose the wrong order."], "caution": "Some of these results are doubtful; see the notes after them.", "values": {"sites": {"Zr": {"Vzz_1e21_V_per_m2": -1.97, "asymmetry": 0.0, "isotope": "91Zr", "quadrupole_coupling_size_MHz": 8.4, "highest_NQR_line_MHz": 2.52}, "Cr": {"Vzz_1e21_V_per_m2": -2.13, "asymmetry": 0.0, "Vzz_axis": "along c", "isotope": "53Cr", "quadrupole_coupling_size_MHz": 7.74, "highest_NQR_line_MHz": 3.87}, "Fe": {"Vzz_1e21_V_per_m2": -3.91, "asymmetry": 0.05}}}, "structure": {"cell": {"a": 5.013, "c": 8.284}, "sites": [["Zr", "4f", "1/3", "2/3", 0.0638], ["Cr", "2a", 0, 0, 0], ["Fe", "6h", 0.8308, 0.6616, 0.25]], "relaxed_in": "r²SCAN", "starting_structure": "a calculated one from the Materials Project"}, "ground_state": {"method": "r²SCAN", "program": "dft", "energy_above_hull_meV_per_atom": 91, "magnetic_order": "antiferromagnetic"}, "notes_on_the_results": {"notes": ["By Löwdin's projections, Cr's d orbitals hold 5.17 electrons, and dxy + dx²−y² − (dxz + dyz)/2 − dz² is 0.00, with z along the axis of Vzz. These counts move charge from anions to cations, so they compare only between sites with like neighbours, and to about 0.03 electron. A positive imbalance makes Vzz more positive, but uneven p orbitals, which aren't counted, often outweigh it.", "At Zr and Fe, a coarser mesh of k-points may change the gradient by up to a quarter, or by 0.04 × 10²¹ V/m² where it is small.", "The gradients are those of the magnetic state, whose order, uneven filling of the orbitals or slight distortion can give a site a gradient or an asymmetry that the structure's symmetry forbids. Where it makes a site's atoms differ, the largest is given. Vzz runs from −1.97 to +0.52 at Zr. An NQR line leaves out the hyperfine field of that order, which would split it.", "The remaining notes are on the crystal's structure and ground state.", "Another structure of this formula, one from the Materials Project in space group Amm2, lies 33 meV per atom below the crystal.", "In its magnetic order, a distortion shifts atoms by up to 0.02 Å, which is averaged out in the structure that is given."]}, "run_times": {"this_property": ["r²SCAN single point with electric field gradients, 2 runs (12 atoms, spin-polarised): 79 s (1,352 k-points) and 81 s (600 k-points) on 16 vCPUs.", "r²SCAN single point (12 atoms, 600 k-points, spin-polarised): 46 s on 16 vCPUs (AMD EPYC).", "Together these used 55 vCPU-minutes."]}}